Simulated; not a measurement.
{"formula": "Sr3Mg4Si4", "space_group": "Immm", "property": "optical response and colour of a metal", "method": {"name": "r²SCAN", "program": "dft", "known_error": "In our tests on 21 metals, its reflectance near 633 nm missed the measured one by 4 percentage points in the median, but by 19 to 28 in copper, TiN and AuAl₂, and in an earlier test by 38 in VN."}, "notes": ["The spectrum is that of independent particles, without local fields or spin–orbit coupling. The free electrons' damping isn't calculated, but taken as 0.1 eV. The transitions between bands are smeared by 0.1 eV, and their lifetimes, which would smooth peaks and dips, are left out.", "A reflectance is a flat surface's at normal incidence, and the colour is that of its mirror reflection in daylight. They and ε are means over polarisations. The film is free-standing and has that mean ε, and the sunlight is AM1.5G. The sphere is far smaller than the wavelength, and a value for a range is a mean over photon energy."], "caution": "Some of these results are doubtful; see the notes after them.", "values": {"unscreened_plasma_energy_of_free_electrons_eV": null, "polarisation_of_plasmon_and_onset": "none, as they are those of the mean ε", "lowest_plasmon_eV": null, "interband_onset_eV": 0.68, "reflectance_percent": {"450 nm": 59, "550 nm": 53, "633 nm": 49, "650 nm": 49}, "permittivity_at_633_nm": {"ε1": 24, "ε2": 17}, "interband_ε2": {"0.5 eV": 0.79, "0.75 eV": 1.2, "1 eV": 2.1, "1.25 eV": 2.6, "1.5 eV": 5.3, "2 eV": 18, "3 eV": 22, "5 eV": 4.9}, "colour_CIELAB": {"L*": 78, "a*": -2, "b*": -6, "C*": 6}, "sunlight_absorbed_by_an_opaque_piece_percent": 53, "daylight_through_a_10_nm_film_percent": 16, "width_of_hyperbolic_range_eV": 0.12, "absorption_of_a_small_sphere_in_water_um2_per_um3": {"400 to 700 nm": 7.5, "700 to 1350 nm": 1.0}, "mean_interband_ε2_from_800_to_2500_nm": 2.3}, "structure": {"cell": {"a": 4.663, "b": 7.328, "c": 15.298}, "sites": [["Sr", "2a", 0, 0, 0], ["Sr", "4j", 0.5, 0, 0.3818], ["Mg", "8l", 0, 0.298, 0.3289], ["Si", "4h", 0, 0.1701, 0.5], ["Si", "4i", 0, 0, 0.2164]], "relaxed_in": "r²SCAN", "starting_structure": "a calculated one from the Alexandria database"}, "ground_state": {"method": "r²SCAN", "program": "dft", "energy_above_hull_meV_per_atom": 17, "magnetic_order": "none"}, "notes_on_the_results": {"notes": ["In this method it is a semimetal, whose few free carriers depend on how the Fermi level is smeared. Their plasma energy comes out about 1.3 eV (2.0 along a, 0.9 along b and 0.6 along c), which is too rough to count as a value, and the plasmon gets none either.", "Up to 8 eV, the mean ε₂ of the transitions between bands has a local peak of 33 at 2.6 eV. It first reaches 1 at 0.68 eV.", "At 633 nm, depending on the polarisation, it reflects 48% along a, 51% along b and 49% along c, a contrast of 3 points.", "The absorption of a small sphere of it in water has no strong, clear peak between 0.5 and 5 eV, but rises to 110 μm² per μm³ by 5 eV. The sphere's plasmon needs ε₁ near −3.5 and a small ε₂.", "From 0.3 eV, the lowest energy that is looked at, to 0.42 eV the crystal is hyperbolic: ε₁ is negative for one polarisation and positive for another, and in both larger in size than ε₂. The loss matters least at 0.30 eV, where ε is −25 + 14i along a, 10 + 3.8i along b and 13 + 1.4i along c. Its upper end is set by the negative ε₁, and just beyond it ε is −5.2 + 5.7i along a."]}, "run_times": {"this_property": ["r²SCAN single point with independent-particle optics (11 atoms, 240 k-points, 60-point k-mesh for the optics, 132 bands, k·p interpolation between the k-points): 67 s on 4 vCPUs (AMD EPYC)."]}}